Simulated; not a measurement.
{"formula": "Ag2HfF6", "space_group": "P-62m", "property": "point defect", "of": {"defect": "O on F's site", "site": ["F", "3f", 0.2279, 0, 0]}, "method": {"name": "HSE06 supercell at one k-point, with the atoms held where r²SCAN left them after a search in PBEsol, and corrected for its size", "program": "VASP 6.6.1, with our DFT code for the band gap and the permittivities, and pydefect 0.10.1 for the correction", "known_error": "Only two deep acceptors' levels were checked, which were 0.06 and 0.13 eV deeper than measured; it binds localised holes less deeply than our study in r²SCAN, by up to 2 eV in the widest gaps."}, "notes": ["Only the nearest neighbours are listed, so longer bonds may be left out.", "The remaining notes are on the crystal's structure and ground state.", "r²SCAN puts Cu's and Ag's filled d levels too high, so such a compound's gap is typically 1 to 2 eV too narrow, and can close.", "With spin–orbit coupling a gap in r²SCAN is usually too narrow, so it needn't be nearer the real one than the gap without."], "caution": "Some of these results are doubtful; see the notes after them.", "values": {"host_band_gap_eV": 4.57, "stable_charges": [0, -1], "further_charges_may_be_stable": true, "transition_levels": [{"charges": "0/-1", "above_valence_band_eV": 1.77, "below_conduction_band_eV": 2.79}]}, "structure": {"cell": {"a": 6.143, "c": 3.411}, "sites": [["Ag", "2c", "1/3", "2/3", 0], ["Hf", "1b", 0, 0, 0.5], ["F", "3f", 0.2279, 0, 0], ["F", "3g", 0.664, 0, 0.5]], "relaxed_in": "r²SCAN", "starting_structure": "a calculated one, made by putting other elements into a structure from the Materials Project or the Crystallography Open Database and relaxing it with the learned potential PET-OMat"}, "ground_state": {"method": "r²SCAN", "program": "our DFT code", "energy_above_hull_meV_per_atom": 15, "magnetic_order": "none"}, "notes_on_the_results": {"notes": ["Charges from +1 to −1 were calculated, in a supercell of 81 atoms whose images lie 10.2 Å apart. There, at one mean-value k-point, away from Γ, VASP relaxed ten defect structures with PBEsol, and then, with r²SCAN, the best at each charge that the defect held. A relaxation stops, often at its first step in the second functional, once it is predicted to gain under 4 meV more in the first or 8 meV in the second, and that gain is counted. One that runs out of steps may have up to 50 meV left. The size correction (after Kumagai and Oba) uses a static permittivity of 7.4 to 13.4 by axis. Of two sites it is on the one that is lowest at a charge of −1, by 0.41 eV in PBEsol. Its other charges were started only there, and on another site its levels may differ.", "VASP then ran HSE06 on three of the defect's structures and on the perfect cell, with the atoms held. Those are the states that were stable in r²SCAN or might become so, and the hybrid hasn't tested any other charge. The valence-band top is the perfect cell's highest level, moved by r²SCAN's step from its k-point to the true top, and the gap of 4.6 eV is HSE06's by our DFT code. These values leave out spin–orbit coupling, which narrows the ground state's gap by 0.21 eV.", "As the Fermi level rises through the gap, the defect's charge goes from 0 to −1. (0/−1) lies 1.77 eV above the valence-band top and 2.79 eV below the conduction-band bottom. No positive state was found to be stable in the gap (but no starting structure put a second hole into the first one's distortion).", "Counting from the valence-band top, the study from r²SCAN's energies, in the same gap, has (0/−1) at 2.21 eV. That study's energy at a charge of 0 isn't plain r²SCAN's, whose self-interaction tends to spread a carrier. The trapped hole's energy is taken from its orbital, as calculated in the same structure without that carrier.", "At a charge of −1, it has 2 Hf at 2.05 Å, 2 Ag at 2.32 Å and 6 F at 2.47 to 2.62 Å, where F had 2 Hf at 2.21 Å, 6 F at 2.43 to 2.50 Å and 2 Ag at 2.44 Å. At a charge of 0, with one unpaired electron and 54% of the atoms' spin on one O, it has 2 Ag at 2.20 Å, 2 Hf at 2.23 Å and 6 F at 2.49 to 2.55 Å, where F had 2 Hf at 2.21 Å, 6 F at 2.43 to 2.50 Å and 2 Ag at 2.44 Å.", "With self-interaction taken out, the study in r²SCAN traps a hole 2.21 eV from the valence-band top, at a charge of 0. Methods can differ by half an eV or more on such a carrier, even on one structure.", "At a charge of +1, r²SCAN's own state would be stable. It is left out, since this method can't put a further hole's energy on the same footing as the trapped first one's, so the defect may well turn positive.", "HSE06 often makes so wide a gap too narrow, by a few tenths of an eV or, in the widest, by over 2 eV, so levels may lie further from one edge or both than is given, and one just inside the true gap may be missed.", "The remaining notes are on the crystal's structure and ground state.", "The crystal lies 15 meV per atom above another structure of this formula, one built by analogy with a form of K₂HfF₆, in space group C2/c."]}, "run_times": {"this_property": ["Our DFT code, r²SCAN single point (9 atoms, 112 k-points): 7 s on 4 vCPUs (Intel Xeon 6975P-C).", "Our DFT code, HSE06 single point with band energies (9 atoms, 54 k-points, bands at 1 k-point): 14 s on 16 vCPUs (AMD EPYC).", "Our DFT code, r²SCAN single point with band energies (9 atoms, 225 k-points, bands at 4 k-points): 7 s on 4 vCPUs (Intel Xeon 6975P-C).", "Our DFT code, r²SCAN DFPT Γ-point phonons, permittivity and Born charges with their ground state (9 atoms, 112 k-points, further k-points of its own for the field's response): 44 s on 4 vCPUs (AMD EPYC).", "pydefect, finite-size charge corrections, 17 runs: 2 to 5 s each on 4 vCPUs (AMD EPYC), summing to 46 s.", "Its runs, timed or not, include those on the perfect crystal, and the semilocal search for the defect's structures."]}}